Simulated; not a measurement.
{"formula": "Ba5Bi3", "space_group": "P6_3/mcm", "property": "Bader charges", "method": {"name": "r²SCAN+rVV10, with Bader's analysis of the density", "program": "our DFT code", "known_error": "In our tests on over 100 crystals, our DFT code's and VASP's mean charges of an element differed by 0.01 e in the median, and by about 0.3 e at most, in perchlorates, where our DFT code's match a calculation with all the electrons."}, "notes": ["Sites are numbered by element in the order of the structure's list, and are given only where an element's atoms differ by 0.05 e or more.", "A Bader charge is not an oxidation state: in a salt it's usually smaller, and in an alloy it also counts how the atoms share the space.", "Our own script averages the atoms' charges, and gives any maximum of the density on a bond between two like atoms of a non-metal or metalloid to those atoms.", "The values leave out spin–orbit coupling.", "The remaining notes are on the crystal's structure and ground state.", "Without spin–orbit coupling, the gap in r²SCAN+rVV10 of a compound of Pb, Bi or Po can be far wider than the real one, as it is in PbTe and Bi₂Te₃.", "With spin–orbit coupling a gap in r²SCAN+rVV10 is usually too narrow, so it needn't be nearer the real one than the gap without.", "r²SCAN+rVV10 can choose the wrong magnetic order, or give one to a crystal that really has none."], "values": {"mean_charges_e": {"Ba": 1.16, "Bi": -1.84}, "charges_of_unlike_sites_e": {"Ba1": 1.21, "Ba2": 1.13}, "mean_basin_volumes_Å3": {"Ba": 33.9, "Bi": 58.1}, "electrons_outside_the_atoms_per_formula_unit": 0.29}, "structure": {"cell": {"a": 10.194, "c": 7.843}, "sites": [["Ba", "4d", "1/3", "2/3", 0], ["Ba", "6g", 0.2544, 0, 0.25], ["Bi", "6g", 0.6092, 0, 0.25]], "relaxed_in": "r²SCAN+rVV10", "starting_structure": "a calculated one from the Materials Project"}, "ground_state": {"method": "r²SCAN+rVV10", "program": "our DFT code", "energy_above_hull_meV_per_atom": 0, "magnetic_order": "ferromagnetic", "kind_of_order_is_decided_in_this_method": false}, "notes_on_the_results": {"notes": ["The density has maxima away from the nuclei, whose 0.29 electrons per formula unit belong to no atom.", "The basins leave out 3% of the cell, where the density is under 0.001 electrons per bohr³ or belongs to no atom."]}, "run_times": {"this_property": ["Our DFT code, r²SCAN+rVV10 single point with Bader charges (16 atoms, 80 k-points, spin-polarised): 46 s on 16 vCPUs (Intel Xeon)."]}}